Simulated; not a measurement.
{"material": "amorphous Ti₅₃Ta₃₆Al₁₁ oxide", "nominal_atomic_percent": {"Al": 3.52, "O": 68.0, "Ta": 11.52, "Ti": 16.96}, "how_its_cells_were_made": "The learned potential PET-MAD-S 1.6 cooled 6 melts of about 100 atoms (starting temperature 3700 to 4200 K) at 82 to 93 K/ps, with its pressure corrected to DFT's, to 45% of their starting temperature, and then to 300 K in a few ps. VASP, in r²SCAN+rVV10 without spin, then relaxed each glass's atoms and volume at 0 K. Springs kept the hot anions from pairing. So fast a quench leaves more disorder than a real glass has, and the composition may really crystallise or unmix.", "cell": "Number 2 of 6. One cell's values scatter about the glass's.", "atoms_in_the_cell": {"Al": 3, "O": 66, "Ta": 11, "Ti": 17}, "structure": {"method": "A learned potential's quench, last relaxed in r²SCAN+rVV10 by our DFT code.", "cubic_cell_side_angstrom": 10.557, "positions_angstrom": {"Al": [[10.35, 5.4, 7.83], [7.33, 4.6, 6.6], [5.1, 10.51, 4.04]], "O": [[6.89, 6.22, 7.37], [5.43, 0.08, 0.07], [9.03, 9.08, 7.62], [7.93, 6.34, 2.74], [10.27, 7.03, 8.43], [4.03, 3.96, 3.64], [9.4, 4.39, 3.65], [2.24, 2.6, 2.65], [7.09, 0.58, 8.2], [4.03, 9.87, 2.69], [7.73, 3.28, 5.19], [3.91, 1.3, 4.09], [10.29, 2.35, 0.43], [2.19, 7.91, 2.35], [2.73, 2.22, 6.68], [0.2, 2.82, 7.12], [1.18, 3.76, 4.83], [4.56, 1.87, 8.89], [1.21, 0.15, 2.52], [1.92, 8.36, 7.76], [3.72, 4.23, 5.97], [7.43, 8.87, 9.91], [4.35, 6.59, 1.2], [1.47, 5.13, 7.42], [4.87, 7.3, 9.2], [9.95, 1.05, 8.54], [9.55, 1.75, 5.16], [9.75, 4.37, 9.11], [4.04, 4.78, 8.65], [8.63, 4.24, 1.27], [6.03, 4.8, 2.38], [6.53, 0.25, 2.88], [8.63, 10.21, 4.44], [6.5, 8.58, 7.33], [10.0, 6.82, 0.55], [0.92, 4.61, 1.48], [2.94, 1.37, 0.57], [0.31, 10.14, 6.2], [9.18, 4.94, 6.53], [7.77, 7.82, 4.95], [9.36, 1.32, 2.75], [2.51, 8.76, 5.14], [4.27, 6.95, 6.44], [3.53, 4.27, 0.59], [5.17, 9.24, 5.37], [7.17, 2.62, 10.47], [3.22, 9.23, 0.03], [5.83, 8.36, 1.64], [10.46, 9.31, 9.92], [2.12, 6.61, 10.06], [0.04, 8.98, 3.82], [8.31, 0.45, 0.39], [6.27, 0.87, 5.39], [6.79, 3.42, 7.75], [1.47, 1.2, 4.93], [6.45, 5.31, 5.16], [10.36, 6.75, 3.26], [2.04, 0.5, 8.53], [6.88, 6.24, 10.51], [2.48, 6.02, 4.35], [7.33, 2.67, 2.83], [0.24, 7.24, 5.74], [5.19, 6.99, 3.99], [4.29, 9.96, 7.78], [1.77, 3.2, 9.4], [8.34, 8.89, 2.04]], "Ta": [[7.74, 1.39, 4.28], [1.13, 1.15, 6.97], [8.91, 10.08, 9.14], [6.82, 9.88, 1.1], [10.55, 0.3, 4.02], [1.49, 7.53, 4.07], [9.99, 3.63, 5.31], [9.93, 5.47, 1.88], [8.56, 2.32, 1.21], [6.15, 7.32, 5.69], [3.63, 0.33, 9.63]], "Ti": [[3.41, 8.5, 6.71], [6.59, 7.28, 8.98], [5.95, 10.23, 6.97], [10.55, 2.82, 9.21], [6.36, 2.2, 8.92], [4.21, 5.42, 4.58], [8.88, 8.15, 3.51], [3.75, 5.9, 10.07], [6.28, 6.44, 1.63], [2.8, 4.0, 7.64], [3.77, 8.38, 1.55], [0.2, 8.41, 7.01], [2.17, 3.29, 0.84], [0.56, 7.59, 9.96], [7.37, 4.53, 3.52], [2.92, 2.86, 4.7], [2.81, 0.87, 2.44]]}}, "density": {"method": "The volume that VASP's r²SCAN+rVV10 gave after the learned potential's quench.", "known_error": "It was 4% from the measured density (root mean square) in 45 oxide glasses and dense films.", "g_per_cm3": 5.56}, "thermal_conductivity": {"method": "Calculated by the harmonic theory of Allen and Feldman, in r²SCAN+rVV10 without spin, by our plane-wave PAW DFT code. That relaxed the cell's atoms again at its volume, to 0.003 eV/Å, and found its force constants by perturbation theory, at 500 eV and Γ. They were interpolated to 4×4×4 wavevectors, with the long-ranged forces of the Born charges. A mode's diffusivity sums its couplings to the others by the heat flux, and we gave that sum's delta function a Gaussian's standard deviation of 1.3 meV, which is four spacings of the lower half of the modes. The modes have Bose–Einstein statistics, and the structure is frozen at every temperature. Anharmonicity, the long free paths of sound waves, any electrons' heat and a film's interfaces are left out.", "known_error": "It usually reads low, and it failed its check on films. For about 55 bulk oxide glasses at room temperature, it gave a median 0.8 of the measured value, and 0.65 to 1.1 for eight in ten. About a quarter of those were measured as diffusivities, which we multiplied by our own heat capacities. For 19 oxide and nitride films the median was 0.8 too, but that range was 0.5 to 1.6, and it predicted the changes between one laboratory's films no better than assuming none. In–Zn and In–Ga–Zn oxides read 0.45 to 0.75, and no oxide of Hf or Zr could be checked. Other temperatures are nearly unchecked, and the cold values can be much lower still, as Si₃N₄'s was at 100 K.", "at_300_k_w_per_m_k": 0.895, "along_x_y_and_z_at_300_k_w_per_m_k": [0.789, 0.981, 0.916], "by_temperature_w_per_m_k": {"100 K": 0.405, "150 K": 0.585, "200 K": 0.72, "250 K": 0.821, "300 K": 0.895, "400 K": 0.993, "500 K": 1.05, "600 K": 1.08}}, "dielectric_response": {"method": "Perturbation theory in r²SCAN+rVV10 by our DFT code, on a shifted 2×2×2 mesh, with the ions' part from the harmonic modes at Γ. One soft mode can dominate that part in a cell.", "known_error": "These weren't themselves checked against measurements. In 356 oxide cells both constants were a median 2% above those of a method in VASP, whose static constant erred by about 25% against measured oxides. That one was 1.6 to 1.8 times too high for five of nine films with much La or Zr, and only 0.4 to 0.6 of the four highest measured constants, those of Nb₂O₅, SrTa₂O₆, LaLuO₃ and a bismuth borate.", "electronic_dielectric_constant": 4.76, "static_dielectric_constant": 22.1, "mean_born_charges_e": {"Al": 3.37, "O": -2.47, "Ta": 6.44, "Ti": 4.83}}, "run_times": ["r²SCAN+rVV10 relaxation, perturbation theory with a field and Allen–Feldman sums in our DFT code (97 atoms): 557 s on 16 vCPUs (AMD EPYC)."]}